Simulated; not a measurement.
{"formula": "BaLaCuS3", "space_group": "Pnma", "property": "surface energy and band edges", "of": {"face": "(1 0 1)", "termination": "Cu, with S at 0.48 Å and S at 1.12 Å beneath it as cut"}, "method": {"name": "r²SCAN on a slab, with HSE06 for the band edges that are marked so", "program": "dft", "known_error": "In our tests on ten faces, ionisation energies were on average 0.4 eV off in HSE06 and 0.8 in r²SCAN, and up to 1.1 and 1.7 too low (MgO), and seven faces' affinities 0.3 and 0.4 eV off on average, and up to 0.9 and 1.2; the surface energy is untested."}, "notes": ["Those differ slightly, which adds to the error of any difference between the runs, and can by itself fail a check.", "The band edges are the crystal's own, and leave out the face's states in the gap.", "The cut isn't flat, but goes round some atoms.", "The cut breaks 8.6 Ba–S (3.15 to 3.20 Å), 2.9 Cu–S (2.38 Å) and 2.9 La–S (3.00 Å) bonds per nm², for the two new faces together.", "The slab is bare and stoichiometric. A learned potential (PET-OMat) chose its cut and starting positions, from which r²SCAN relaxed it, with its middle held. A reconstruction may have been missed.", "The remaining notes are on the crystal's structure and ground state.", "r²SCAN puts Cu's and Ag's filled d levels too high, so such a compound's gap is typically 0.6 to 1.1 eV too narrow, and can close."], "values": {"surface_energy_J_per_m2": 0.57, "ionisation_energy_eV": 4.5, "electron_affinity_eV": 3.22, "ionisation_energy_hse06_eV": 5.04, "electron_affinity_hse06_eV": 3.12, "gap_at_face_eV": 1.06, "filled_surface_states_above_valence_top_eV": 0.22, "tensile_surface_stress_averaged_over_directions_N_per_m": 1.1, "outer_atoms_move_out_from_slab_middle_A": {"Cu": -0.43}}, "structure": {"cell": {"a": 11.365, "b": 4.244, "c": 11.833}, "sites": [["Ba", "4c", 0.183, 0.25, 0.0086], ["La", "4c", 0.011, 0.25, 0.6814], ["Cu", "4c", 0.2533, 0.25, 0.2918], ["S", "4c", 0.1124, 0.25, 0.4402], ["S", "4c", 0.2747, 0.25, 0.7055], ["S", "4c", 0.4483, 0.25, 0.3497]], "relaxed_in": "r²SCAN", "starting_structure": "a calculated one from the Materials Project", "slab": {"atoms": 72, "thickness_A": 24.6, "surface_cell": {"a": 4.24, "b": 16.41, "gamma": 90.0}}}, "ground_state": {"method": "r²SCAN", "program": "dft", "energy_above_hull_meV_per_atom": 0, "magnetic_order": "none"}, "run_times": {"this_property": ["The learned potential PET-OMat, first guess at the structure, which DFT may not use (24 atoms): 8 s on 4 vCPUs (Intel Xeon).", "The learned potential PET-OMat, screening and relaxations of candidate slabs, 3 runs (at most 128 atoms): from 32 s (1 face) to 3.7 min (13 faces) on 16 vCPUs, summing to 4.9 min.", "r²SCAN relaxation in a fixed cell, 6 runs (cell with vacuum): from 20 s (24 atoms, 8 k-points, 5 steps) to 64 s (48 atoms, 12 k-points, 7 steps) on 16 vCPUs (AMD EPYC), summing to 4.0 min.", "r²SCAN single point, 5 runs (cell with vacuum): from 14 s (24 atoms, 21 k-points) to 52 s (72 atoms, 10 k-points) on 16 vCPUs (AMD EPYC), summing to 2.6 min.", "r²SCAN single point, 7 runs: from 26 s (24 atoms, 30 k-points) to 75 s (24 atoms, 10 k-points, cell with vacuum) on 4 vCPUs (AMD EPYC), summing to 4.3 min.", "r²SCAN single point with band energies, 3 runs (bands at 21 k-points, cell with vacuum): from 90 s (48 atoms, 21 k-points) to 2.8 min (48 atoms, 10 k-points) on 16 vCPUs, summing to 6.6 min.", "r²SCAN single point with band energies, 2 runs (24 atoms, bands at 1 k-point): 27 s (12 k-points) and 42 s (32 k-points) on 4 vCPUs (AMD EPYC).", "HSE06 single point (24 atoms, 32 k-points): 36 s on 32 vCPUs (AMD EPYC).", "HSE06 single point, 3 runs (cell with vacuum): from 9.2 min (24 atoms, 6 k-points) to 14 min (48 atoms, 3 k-points) on 16 vCPUs (AMD EPYC), summing to 37 min.", "Together these used 15 vCPU-hours.", "These runs were for 3 cuts of its faces together."]}}